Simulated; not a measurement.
{"series": "Exchange of hydroxide, oxide or water for C₈H₆O₄, to give M(IV) with 1 × phthalate, at a net charge of 0", "what_changes": "the element M", "about": "These values are gathered from the members' own records, and the series may have further members that aren't given here. A pair of members is compared in the methods that have both. The methods disagree on it if two put it in opposite orders, each by more than any stated margin, and it's otherwise too close to tell if one is within that margin. Signs are counted likewise. A percentage is null where the mean size is within the margin. Agreement between methods doesn't show that they're right.", "quantities": [{"quantity": "log₁₀ K of exchange, with 12 outer waters", "methods_and_checks": ["Single points in def2-TZVPD and SMD water, with any CCSD(T) in a local approximation (DLPNO) and near its basis limit, on B3LYP-D4's structures and vibrations of the lowest forms that a learned potential proposed, at 25 °C. Any CCSD(T) has ωB97M-V's outer waters. All methods share their arrangements, which scatter by about 6 kJ/mol a solute, so small differences between members may be chance. We found too few measured constants of this sort to check it. As a rough guide, this is the check of our binding constants. Against 553 binding constants that were measured, or follow from measured constants, ωB97M-V's values with 12 outer waters were 2.5 powers of ten off on average (50% of their mean size), with a mean error of +1.8."], "members": [{"member": "Ti", "note": "[Ti(OH)₄(H₂O)₂] + C₈H₆O₄ ⇌ [Ti(C₈H₅O₄)(OH)₃(H₂O)₂] + H₂O.", "ωB97M-V": 8.4, "PBE0-D3(BJ)": 8.1, "r²SCAN-D4": 7.6}, {"member": "Zr", "note": "[Zr(OH)₄(H₂O)₂] + C₈H₆O₄ ⇌ [Zr(C₈H₄O₄)(OH)₂(H₂O)₃] + H₂O.", "ωB97M-V": 9.3, "PBE0-D3(BJ)": 7.7, "r²SCAN-D4": 7.5}, {"member": "Hf", "note": "[Hf(OH)₄(H₂O)₂] + C₈H₆O₄ ⇌ [Hf(C₈H₄O₄)(OH)₂(H₂O)₃] + H₂O.", "ωB97M-V": 6.3, "PBE0-D3(BJ)": 4.8, "r²SCAN-D4": 5.5}], "agreement": {"margin": 0.5, "all methods": {"on_each_member's_sign": {"agree": 3, "disagree": 0}, "on_each_pair's_order": {"agree": 2, "disagree": 0, "too_close_to_tell": 1}}, "PBE0-D3(BJ) against ωB97M-V": {"on_each_member's_sign": {"agree": 3, "disagree": 0}, "on_each_pair's_order": {"agree": 2, "disagree": 0, "too_close_to_tell": 1}, "mean_difference": -1.13, "mean_absolute_difference_as_percent_of_the_mean_size": 14.2, "mean_absolute_difference_in_changes_between_members_as_percent_of_their_mean_size": 43.3}, "r²SCAN-D4 against ωB97M-V": {"on_each_member's_sign": {"agree": 3, "disagree": 0}, "on_each_pair's_order": {"agree": 2, "disagree": 0, "too_close_to_tell": 1}, "mean_difference": -1.13, "mean_absolute_difference_as_percent_of_the_mean_size": 14.2, "mean_absolute_difference_in_changes_between_members_as_percent_of_their_mean_size": 33.3}}}, {"quantity": "log₁₀ K of exchange, with no outer waters", "methods_and_checks": ["Single points in def2-TZVPD and SMD water, with any CCSD(T) in a local approximation (DLPNO) and near its basis limit, on B3LYP-D4's structures and vibrations of the lowest forms that a learned potential proposed, at 25 °C. Each species' form was chosen by ωB97M-V, allowing for outer waters, and so needn't be its lowest without them, or in another method. We found too few measured constants of this sort to check it. As a rough guide, this is the check of our binding constants. Against 553 binding constants that were measured, or follow from measured constants, ωB97M-V's values with no outer waters were 9.3 powers of ten off on average (185% of their mean size), with a mean error of +9.3."], "members": [{"member": "Ti", "note": "[Ti(OH)₄(H₂O)₂] + C₈H₆O₄ ⇌ [Ti(C₈H₅O₄)(OH)₃(H₂O)₂] + H₂O.", "ωB97M-V": 5.8, "PBE0-D3(BJ)": 6.2, "r²SCAN-D4": 6.0, "LC-ωPBE-D3(BJ)": 6.2}, {"member": "Zr", "note": "[Zr(OH)₄(H₂O)₂] + C₈H₆O₄ ⇌ [Zr(C₈H₄O₄)(OH)₂(H₂O)₃] + H₂O.", "ωB97M-V": 7.9, "PBE0-D3(BJ)": 7.5, "r²SCAN-D4": 8.1, "LC-ωPBE-D3(BJ)": 7.6}, {"member": "Hf", "note": "[Hf(OH)₄(H₂O)₂] + C₈H₆O₄ ⇌ [Hf(C₈H₄O₄)(OH)₂(H₂O)₃] + H₂O.", "ωB97M-V": 7.8, "PBE0-D3(BJ)": 7.0, "r²SCAN-D4": 7.7, "LC-ωPBE-D3(BJ)": 7.3}], "agreement": {"margin": 0.5, "all methods": {"on_each_member's_sign": {"agree": 3, "disagree": 0}, "on_each_pair's_order": {"agree": 2, "disagree": 0, "too_close_to_tell": 1}}, "PBE0-D3(BJ) against ωB97M-V": {"on_each_member's_sign": {"agree": 3, "disagree": 0}, "on_each_pair's_order": {"agree": 2, "disagree": 0, "too_close_to_tell": 1}, "mean_difference": -0.267, "mean_absolute_difference_as_percent_of_the_mean_size": 7.4, "mean_absolute_difference_in_changes_between_members_as_percent_of_their_mean_size": 57.1}, "r²SCAN-D4 against ωB97M-V": {"on_each_member's_sign": {"agree": 3, "disagree": 0}, "on_each_pair's_order": {"agree": 2, "disagree": 0, "too_close_to_tell": 1}, "mean_difference": 0.1, "mean_absolute_difference_as_percent_of_the_mean_size": 2.3, "mean_absolute_difference_in_changes_between_members_as_percent_of_their_mean_size": 14.3}, "LC-ωPBE-D3(BJ) against ωB97M-V": {"on_each_member's_sign": {"agree": 3, "disagree": 0}, "on_each_pair's_order": {"agree": 2, "disagree": 0, "too_close_to_tell": 1}, "mean_difference": -0.133, "mean_absolute_difference_as_percent_of_the_mean_size": 5.6, "mean_absolute_difference_in_changes_between_members_as_percent_of_their_mean_size": 42.9}}}, {"quantity": "the product's shortest bond from the centre to that ligand, in Å", "methods_and_checks": ["B3LYP-D4 in C-PCM water, with no outer waters. Each species' form was chosen by ωB97M-V, allowing for outer waters, and so needn't be its lowest without them, or in another method."], "members": [{"member": "Ti", "note": "In [Ti(C₈H₅O₄)(OH)₃(H₂O)₂].", "B3LYP-D4": 2.061}, {"member": "Zr", "note": "In [Zr(C₈H₄O₄)(OH)₂(H₂O)₃].", "B3LYP-D4": 2.141}, {"member": "Hf", "note": "In [Hf(C₈H₄O₄)(OH)₂(H₂O)₃].", "B3LYP-D4": 2.135}]}]}